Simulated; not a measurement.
{"formula": "V2CrFe", "space_group": "P4/mmm", "property": "Bader charges", "method": {"name": "r²SCAN, with Bader's analysis of the density", "program": "our DFT code", "known_error": "In our tests on over 100 crystals, our DFT code's and VASP's mean charges of an element differed by 0.01 e in the median, and by about 0.3 e at most, in perchlorates, where our DFT code's match a calculation with all the electrons."}, "notes": ["A Bader charge is not an oxidation state: in a salt it's usually smaller, and in an alloy it also counts how the atoms share the space.", "Our own script averages the atoms' charges, and gives any maximum of the density on a bond between two like atoms of a non-metal or metalloid to those atoms.", "Electrons between the atoms, as in an electride, count as an atom's unless the density has a maximum there.", "The remaining notes are on the crystal's structure and ground state.", "r²SCAN can give a metal moments that are too large, or that the real one lacks, and can choose the wrong order."], "values": {"mean_charges_e": {"V": 0.63, "Cr": -0.39, "Fe": -0.87}, "mean_basin_volumes_Å3": {"V": 11.1, "Cr": 13.7, "Fe": 14.9}}, "structure": {"cell": {"a": 2.954, "c": 5.816}, "sites": [["V", "2g", 0, 0, 0.2502], ["Cr", "1c", 0.5, 0.5, 0], ["Fe", "1d", 0.5, 0.5, 0.5]], "relaxed_in": "r²SCAN", "starting_structure": "a calculated one from the Open Quantum Materials Database"}, "ground_state": {"method": "r²SCAN", "program": "our DFT code", "energy_above_hull_meV_per_atom": 0, "magnetic_order": "ferrimagnetic"}, "run_times": {"this_property": ["Our DFT code, r²SCAN single point with Bader charges (4 atoms, 3,872 k-points, spin-polarised): 75 s on 4 vCPUs (Intel Xeon)."]}}